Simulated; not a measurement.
{"formula": "CoSnSb", "space_group": "Pmn2_1", "property": "relaxed structure and formation energy", "method": {"name": "r²SCAN", "program": "dft", "known_error": "On magnetic metals in our tests, it missed measured formation enthalpies by 0.08 eV per atom and volumes by 2% on average. Its competing phases and elements may have used any of our builds. Put on one zero, their energies agreed within 0.13 meV per atom in nine of ten, but about one magnetic run in fifty ended in another state."}, "notes": ["A learned potential took the relaxation's first steps, and DFT finished it. No distortion of lower symmetry was looked for, except any that an order of spins or orbitals brings, so the crystal may be unstable against one.", "The values with spin–orbit coupling rest on a further run, with no atom moved and the spins started along c. All the others leave it out.", "The hull is built from a list of measured and predicted phases of these elements, in the same method. Most of those were relaxed by a learned potential and then loosely by DFT, which in a few left the potential's cell as it was.", "In our tests the cohesive energies of 22 transition metals missed by 0.4 eV per atom on average, and a compound carries its elements' errors in proportion.", "The states at the Fermi level are averaged over about 0.1 eV.", "Our list of phases has no other structure of this formula, so none was compared.", "r²SCAN puts the magnetic metals Cr, Fe and Co too low in energy beside many of their compounds, so one that has been made can seem unstable, most of all where that element is among its competing phases. In our tests, the formation energies of CoSb, Co₂P, Zr₂Co, HfCo₂, FeGe, FeSi and Cr₃Si lay about 0.1 to 0.2 eV per atom above measured ones, but those of Pt's alloys with Cr or Fe (CrPt₃, FePt, FePt₃ and Fe₃Pt) lay about as far below. r²SCAN puts grey tin, the reference for Sn, about 0.1 eV per atom too far below white tin, the metal (against the real difference in Mehl et al., arXiv:2010.07168). So a metal's formation energy can be about 0.1 eV too high for each Sn atom, as our fit to measured intermetallics also finds, with a wide scatter. That changes its energy above the hull only where elemental Sn is a competing phase.", "r²SCAN can give a metal moments that are too large, or that the real one lacks, and can choose the wrong order."], "structure": {"cell": {"a": 3.181, "b": 5.94, "c": 6.396}, "sites": [["Co", "2a", 0, 0.2374, 0], ["Sn", "2a", 0, 0.4516, 0.3553], ["Sb", "2a", 0, 0.0572, 0.6381]], "relaxed_in": "r²SCAN", "before_relaxation": {"source": "a calculated one from the Alexandria database", "space_group": "Pmn2_1", "cell": {"a": 3.193, "b": 5.982, "c": 6.417}, "sites": [["Co", "2a", 0, 0.2372, 0], ["Sn", "2a", 0, 0.4514, 0.3529], ["Sb", "2a", 0, 0.0559, 0.6408]]}}, "values": {"formation_energy_eV_per_atom": 0.037, "energy_above_hull_meV_per_atom": 100, "cohesive_energy_eV_per_atom": 3.47, "band_gap_eV": 0.0, "states_at_fermi_level_per_eV_per_atom": 0.46, "unenhanced_sommerfeld_coefficient_mJ_per_K2_per_mol_of_atoms": 1.07, "density_g_per_cm3": 8.23, "volume_Å3_per_atom": 20.14, "magnetic_order": "antiferromagnetic", "kind_of_order_is_decided_in_this_method": true, "net_moment_μB_per_formula_unit": 0.0, "formation_energy_with_spin_orbit_eV_per_atom": 0.038, "band_gap_with_spin_orbit_eV": 0.0, "states_at_fermi_level_with_spin_orbit_per_eV_per_atom": 0.45, "dimensions_of_bonding": 3, "is_polar": true, "nearest_neighbours_Å": {"Co–Sb": 2.52, "Co–Sn": 2.6}, "neighbours": {"Co": "3 Sb (2 at 2.52 and 1 at 2.55 Å) and 3 Sn (1 at 2.60 and 2 at 2.61 Å)", "Sn": "3 Co (1 at 2.60 and 2 at 2.61 Å), 1 Sb at 2.96 Å and 2 Sn at 3.18 Å", "Sb": "3 Co (2 at 2.52 and 1 at 2.55 Å), 1 Sn at 2.96 Å and 2 Sb at 3.18 Å"}, "shortest_distances_of_other_pairs_Å": {"Co–Co": 3.18}, "lowest_mixture_of_other_formulas": [{"formula": "CoSb3", "space_group": "Im-3", "share_of_atoms": 0.444, "formation_energy_eV_per_atom": -0.142, "structure_is_from": "the Materials Project"}, {"formula": "Sn", "share_of_atoms": 0.333}, {"formula": "Co", "share_of_atoms": 0.222}], "energy_above_that_mixture_meV_per_atom": 100}, "notes_on_the_results": {"notes": ["The formation energy is relative to ferromagnetic fcc Co (lower in r²SCAN than its usual form), grey Sn and rhombohedral Sb."]}, "run_times": {"relaxation_and_ground_state": ["The learned potential PET-OMat, first guess at the structure, which DFT may not use (6 atoms): 13 s on 4 vCPUs (AMD EPYC).", "r²SCAN single point, 11 runs: from 13 s (6 atoms, 270 k-points, light settings) to 70 s (6 atoms, 720 k-points, spin-polarised) on 4 vCPUs (Intel Xeon), summing to 5.4 min.", "r²SCAN single point, 12 runs (spin-polarised): from 12 s (12 atoms, 128 k-points, light settings) to 57 s (24 atoms, 96 k-points, light settings) on 16 vCPUs, summing to 5.2 min.", "r²SCAN relaxation, 4 runs (spin-polarised, 5 steps): from 23 s to 46 s (both of those: 6 atoms, 720 k-points) on 16 vCPUs, summing to 2.1 min.", "r²SCAN single point with band energies (12 atoms, 360 k-points, bands at 271 k-points, spin-polarised): 86 s on 16 vCPUs (Intel Xeon).", "r²SCAN single point with density of states (12 atoms, 90 k-points, 720-point k-mesh for the density of states, spin-polarised): 64 s on 16 vCPUs (Intel Xeon).", "r²SCAN+SOC single point with density of states (12 atoms, 90 k-points, 720-point k-mesh for the density of states): 56 s on 16 vCPUs (AMD EPYC).", "Together these used 3.3 vCPU-hours."]}}